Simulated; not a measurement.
{"material": "amorphous B₅₃Si₄₇ oxynitride with 32% N", "nominal_atomic_percent": {"B": 21.24, "N": 19.18, "O": 40.75, "Si": 18.83}, "how_its_cells_were_made": "The learned potential PET-MAD-S 1.6 cooled 6 melts of about 101 atoms (starting temperature 3900 to 4300 K) at 110 to 120 K/ps, with its pressure corrected to DFT's, to 45% of their starting temperature, and then to 300 K in a few ps. VASP, in r²SCAN+rVV10 without spin, then relaxed each glass's atoms and volume at 0 K. Springs kept the hot anions from pairing. So fast a quench leaves more disorder than a real glass has, and the composition may really crystallise or unmix.", "caution": "Some of these results are doubtful; see the notes after them.", "cells": 6, "density": {"method": "The volume that VASP's r²SCAN+rVV10 gave after the learned potential's quench.", "known_error": "It was 4% from the measured density (root mean square) in 45 oxide glasses and dense films.", "caution": "Some of these results are doubtful; see the notes after them.", "g_per_cm3": 2.13, "notes_on_the_results": {"caution": ["In cells 2 and 5, 9.1 to 9.4% of the volume lies over 2.2 Å from any atom, where another cell of this glass has 1%. Such holes can put the density, the conductivity and the dielectric constants far under a dense film's."]}}, "thermal_conductivity": {"method": "Calculated by the harmonic theory of Allen and Feldman, in r²SCAN+rVV10 without spin, by our plane-wave PAW DFT code. That relaxed each cell's atoms again at its volume, to 0.003 eV/Å, and found its force constants by perturbation theory, at 500 eV and Γ. They were interpolated to 4×4×4 wavevectors, with the long-ranged forces of the Born charges. A mode's diffusivity sums its couplings to the others by the heat flux, and we gave that sum's delta function a Gaussian's standard deviation of 1.8 to 2 meV, which is four spacings of the lower half of the modes. The modes have Bose–Einstein statistics, and the structure is frozen at every temperature. Anharmonicity, the long free paths of sound waves, any electrons' heat and a film's interfaces are left out.", "known_error": "It usually reads low, and it failed its check on films. For about 55 bulk oxide glasses at room temperature, it gave a median 0.8 of the measured value, and 0.65 to 1.1 for eight in ten. About a quarter of those were measured as diffusivities, which we multiplied by our own heat capacities. For 19 oxide and nitride films the median was 0.8 too, but that range was 0.5 to 1.6, and it predicted the changes between one laboratory's films no better than assuming none. In–Zn and In–Ga–Zn oxides read 0.45 to 0.75, and no oxide of Hf or Zr could be checked. Other temperatures are nearly unchecked, and the cold values can be much lower still, as Si₃N₄'s was at 100 K.", "numerical_tests": "In tests on three to fourteen oxide cells each, other k-points, a higher cutoff or HSE06 moved the value at 300 K by under 2%. Twice the atoms moved Al₂O₃'s by 2%, and SiO₂'s by −1 ± 8%. VASP's force constants, with our own sum, agreed within 3% in two cells.", "at_300_k_w_per_m_k": 0.781, "its_standard_error_over_the_cells": 0.03, "by_cell_at_300_k_w_per_m_k": {"1": 0.893, "2": 0.643, "3": 0.805, "4": 0.768, "5": 0.761, "6": 0.815}, "thermal_diffusivity_at_300_k_mm2_per_s": 0.465, "by_temperature_w_per_m_k": {"100 K": 0.349, "150 K": 0.502, "200 K": 0.619, "250 K": 0.709, "300 K": 0.781, "400 K": 0.885, "500 K": 0.955, "600 K": 1.0}}, "minimum_thermal_conductivity": {"method": "Cahill and Pohl's formula, for comparison, with the speeds of sound from Voigt's averages of VASP's r²SCAN+rVV10 elastic constants. For those a learned potential proposed how the ions follow a strain.", "known_error": "For about 75 oxides and nitrides, the value at 300 K was a median 1.0 times the measured one, and 0.7 to 1.6 for eight in ten. Such cells' Young's moduli average about a fifth under the measured ones, so the speeds are probably a tenth low.", "longitudinal_and_transverse_speeds_km_per_s": [6.28, 3.6], "at_300_k_w_per_m_k": 1.1, "at_high_temperature_w_per_m_k": 1.3}, "thermodynamics": {"method": "Our harmonic sums over the same r²SCAN+rVV10 modes of our DFT code, at constant volume.", "known_error": "They weren't checked against measurements. They leave out anharmonicity, expansion, the glass transition and the configurational entropy.", "heat_capacity_j_per_g_k": {"100 K": 0.259, "150 K": 0.414, "200 K": 0.555, "250 K": 0.68, "300 K": 0.789, "400 K": 0.963, "500 K": 1.09, "600 K": 1.18}, "vibrational_entropy_at_300_k_j_per_k_and_mole_of_atoms": 12.0, "zero_point_energy_mev_per_atom": 121.0}, "vibrations": {"method": "Our sums over the same harmonic r²SCAN+rVV10 modes and Allen–Feldman diffusivities of our DFT code, with the cells pooled. A participation ratio is 1 where all atoms share a mode's energy equally.", "known_error": "They weren't checked against measurements. In four cells of various glasses, VASP's wavenumbers agreed within about 5 cm⁻¹ (root mean square). So small a cell describes the lowest band poorly, and overstates a localised mode's participation ratio.", "columns": ["per cent of the modes", "their mean diffusivity in mm²/s", "per cent of the conductivity at 300 K", "their mean participation ratio at Γ", "per cent of the infrared intensity at Γ, by the Born charges of every cell"], "by_wavenumber_per_cm": {"0 to 100": [4.9, 0.808, 15.9, 0.37, 0.0], "100 to 200": [9.7, 0.638, 24.1, 0.4, 0.1], "200 to 300": [9.6, 0.539, 18.7, 0.42, 0.4], "300 to 400": [10.1, 0.473, 15.3, 0.43, 2.0], "400 to 500": [9.7, 0.36, 9.7, 0.41, 3.6], "500 to 600": [7.0, 0.299, 5.0, 0.37, 2.8], "600 to 700": [8.2, 0.274, 4.3, 0.28, 3.5], "700 to 800": [6.9, 0.284, 3.0, 0.33, 3.8], "800 to 900": [5.7, 0.208, 1.4, 0.25, 6.9], "900 to 1000": [5.7, 0.164, 0.9, 0.19, 10.2], "1000 to 1100": [5.4, 0.19, 0.7, 0.17, 14.6], "1100 to 1200": [4.7, 0.163, 0.4, 0.15, 10.7], "1200 to 1300": [3.9, 0.223, 0.3, 0.16, 15.0], "1300 to 1400": [4.1, 0.271, 0.3, 0.15, 12.4], "1400 to 1500": [2.8, 0.268, 0.1, 0.11, 6.6], "1500 to 1600": [0.5, 0.107, 0.0, 0.06, 1.4], "1600 to 1700": [0.2, 0.052, 0.0, 0.03, 0.7], "1800 to 1900": [0.2, 0.047, 0.0, 0.02, 0.9], "1900 to 2000": [0.4, 0.201, 0.0, 0.03, 2.9], "2000 to 2100": [0.2, 0.077, 0.0, 0.04, 1.4]}}, "dielectric_response": {"method": "Perturbation theory in r²SCAN+rVV10 by our DFT code, on a shifted 2×2×2 mesh, with the ions' part from the harmonic modes at Γ. One soft mode can dominate that part in a cell, so these are medians over every cell.", "known_error": "These weren't themselves checked against measurements. In 356 oxide cells both constants were a median 2% above those of a method in VASP, whose static constant erred by about 25% against measured oxides. That one was 1.6 to 1.8 times too high for five of nine films with much La or Zr, and only 0.4 to 0.6 of the four highest measured constants, those of Nb₂O₅, SrTa₂O₆, LaLuO₃ and a bismuth borate.", "electronic_dielectric_constant": 2.49, "static_dielectric_constant": 4.21, "mean_born_charges_e": {"B": 2.11, "N": -1.95, "O": -1.67, "Si": 3.21}}, "notes_on_the_results": {"caution": ["In these cells, as last relaxed in r²SCAN+rVV10 by our DFT code, boron has only two neighbours within 2 Å at 15 of 128 sites. The learned potential's fast quench often leaves such atoms, which a real glass needn't have. In r²SCAN+rVV10, cells with them typically have a harmonic mode at 1,800 to 2,100 cm⁻¹, which cells without them lack."]}, "run_times": ["r²SCAN+rVV10 relaxation, perturbation theory with a field and Allen–Feldman sums in our DFT code, 6 runs (100 to 102 atoms): 332 to 473 s each on 16 vCPUs (AMD EPYC)."]}